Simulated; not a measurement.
{"formula": "La2YIr", "space_group": "Pnma", "property": "orbital make-up of the electronic states", "method": {"name": "r²SCAN, with Löwdin's projections of the states", "program": "our DFT code", "known_error": "In our tests on 61 crystals, our DFT code and VASP agreed within 0.05 eV on a centre and 1 point on a share nine times in ten, but another choice of orbitals often changes a share by 10 to 60% of itself, and typically moves a centre by 0.1 eV, or by 0.3 for an early metal's d and 0.7 for a metal's p."}, "notes": ["Our DFT code projects the states on free atoms' orbitals, made orthogonal by Löwdin's method, and our own script averages over energy, so counts and shares are approximate.", "A shell's centre is the mean energy of the middle 80% of its filled states, over all its element's atoms, and its marks are the means around their 10% and 90% points. Its count includes its share of the bonds, so a formally empty shell has one too.", "Energies are from the Fermi level, and states are counted down to −12 eV, or −17 for La 5d and Y 4d. A shell may have gaps between its marks, so its centre is a mean and needn't be a level. Weight in a distant band can pull a mark far out, and the centre too.", "Densities of states are of both spins, and are converged to about 5%, except beside narrow peaks and in dips. Those at the Fermi level are averaged over about 0.1 eV, so beside a steep edge they take in its tail.", "The rest of the states lies in shells that aren't named, such as most elements' outer s, or in no orbital, as between the atoms. Most metals' empty p shells aren't projected on, so their neighbours' counts and shares take in part of that weight.", "The d shells of La and Y are wide enough to take in part of the neighbours' states, so their weight in the filled states and at the Fermi level can be too high.", "The f shell of La is empty in the free atom, so its count is mixed in from other states, and its weight in the filled states and at the Fermi level depends much on the projection.", "These states are calculated without spin–orbit coupling, which would split Ir 5d."], "caution": "The crystal's structure or ground state is in some doubt; see the notes after the results.", "structure": {"cell": {"a": 7.351, "b": 10.244, "c": 6.459}, "sites": [["La", "8d", 0.1703, 0.0696, 0.1779], ["Y", "4c", 0.0425, 0.25, 0.6602], ["Ir", "4c", 0.376, 0.25, 0.4432]], "relaxed_in": "r²SCAN", "starting_structure": "a calculated one from the Alexandria database"}, "values": {"filled_shells": {"La 5d": {"electrons_per_atom": 2.3, "centre_eV": -1.67, "lower_mark_eV": -3.5, "upper_mark_eV": -0.2}, "La 4f": {"electrons_per_atom": 0.2, "centre_eV": -1.76, "lower_mark_eV": -3.1, "upper_mark_eV": -0.2}, "Y 4d": {"electrons_per_atom": 1.8, "centre_eV": -1.59, "lower_mark_eV": -3.4, "upper_mark_eV": -0.2}, "Ir 5d": {"electrons_per_atom": 8.0, "centre_eV": -2.74, "lower_mark_eV": -3.2, "upper_mark_eV": -2.1}}, "states_at_the_fermi_level_per_eV_per_atom": 0.9, "mean_states_per_eV_per_atom_in_ranges_from_the_fermi_level": {"−1.5 to 0 eV": 0.79, "−0.3 to 0 eV": 0.97, "0 to 0.3 eV": 1.01, "0 to 1.5 eV": 1.28}, "shares_at_the_fermi_level_percent": {"La 5d": 50, "Y 4d": 23, "Ir 5d": 6, "La 4f": 5, "the rest": 15}, "states_at_the_fermi_level_per_eV_per_atom_of_its_element": {"La 5d": 0.9, "La 4f": 0.084, "Y 4d": 0.83, "Ir 5d": 0.23}}, "ground_state": {"method": "r²SCAN", "program": "our DFT code", "energy_above_hull_meV_per_atom": 29, "magnetic_order": "ferromagnetic", "kind_of_order_is_decided_in_this_method": false}, "notes_on_the_results": {"notes": ["Within 1.5 eV of the Fermi level the density of states, per eV and atom and averaged over about 0.1 eV, is highest (1.57) at +1.15 eV. Within 1.5 eV of the Fermi level it is lowest (0.49) at −1.20 eV.", "The remaining notes are on the crystal's structure and ground state.", "The magnetic order is undecided, since a rougher run with opposed spins, which are slight within the atomic spheres, ended near or below parallel spins and wasn't followed up. DFT often gives a metal weak moments that the real one lacks, so this one's may not be real."]}, "run_times": {"this_property": ["Our DFT code, r²SCAN single point with density of states (16 atoms, 120 k-points, 630-point k-mesh for the density of states, spin-polarised): 2.9 min on 16 vCPUs (AMD EPYC)."]}}